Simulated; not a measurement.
{"formula": "BaPoO3", "space_group": "P2_1/m", "property": "effective masses", "method": {"name": "r²SCAN without spin–orbit coupling or phonons, as the bare bands' conductivity masses, averaged over each edge's carriers at 300 K", "program": "The DFT code and BoltzTraP2 26.3.1", "known_error": "Without spin–orbit coupling, masses in compounds of Tl, Pb, Bi, Po or At can be far off, and in our tests on two lead chalcogenides were about four times the measured ones or more."}, "notes": ["A carrier's mass is the harmonic mean over directions.", "The distance to the next band is the least at one k-point, among the states within 0.1 eV of the edge.", "Spin–orbit coupling on its heavy atoms can change the masses markedly.", "Coordinates of k are in the reciprocal axes of the conventional cell.", "The remaining notes are on the crystal's structure and ground state.", "Nearly all the compounds of Po from which the hull is built are copies of like elements' compounds, so a missing competing phase is likelier than usual.", "Without spin–orbit coupling, the gap in r²SCAN of a compound of Pb, Bi or Po can be far wider than the real one, as it is in PbTe and Bi₂Te₃.", "With spin–orbit coupling a gap in r²SCAN is usually too narrow, so it needn't be nearer the real one than the gap without."], "caution": "The crystal's structure or ground state is in some doubt; see the notes after the results.", "structure": {"cell": {"a": 4.36, "b": 6.264, "c": 7.338, "beta": 106.22}, "sites": [["Ba", "2e", 0.1711, 0.25, 0.3365], ["Po", "2e", 0.4236, 0.25, 0.8657], ["O", "2e", 0.9221, 0.25, 0.9004], ["O", "4f", 0.3319, 0.0137, 0.6776]], "relaxed_in": "r²SCAN", "starting_structure": "a guess, made by putting other elements into another crystal's structure, with its cell estimated from like compounds, by learned potentials and a fit to DFT's volumes"}, "values": {"electron_mass_mₑ": 1.2, "electron_masses_by_direction_mₑ": {"along b": 0.74, "at 4° from a": 0.89, "at 4° from the normal to the ab plane": 10}, "electron_density_of_states_mass_mₑ": 2.5, "effective_density_of_conduction_states_at_300_K_per_cm3": 9.9e+19, "conduction_bottom_at": "near k = (0.46, 0, −0.31)", "distance_to_the_next_conduction_band_eV": 1.16, "hole_mass_mₑ": 0.4, "hole_masses_by_direction_mₑ": {"along a": 0.14, "along b": 5.5, "normal to the ab plane": 24}, "hole_density_of_states_mass_mₑ": 2.0, "effective_density_of_valence_states_at_300_K_per_cm3": 6.8e+19, "valence_top_at": "zone-boundary point k = (0.5, 0, 0)", "distance_to_the_next_valence_band_eV": 0.14}, "ground_state": {"method": "r²SCAN", "program": "dft", "energy_above_hull_meV_per_atom": 24, "magnetic_order": "none"}, "notes_on_the_results": {"notes": ["The conduction band comes within 0.02 eV of its bottom at the zone-boundary point k = (0.5, 0, −0.5) too.", "The remaining notes are on the crystal's structure and ground state.", "The crystal lies 24 meV per atom above another structure of this formula, one built by analogy with a form of BaPbO₃, in space group I4/mcm."]}, "run_times": {"this_property": ["r²SCAN single point with band energies, 2 runs (10 atoms, 54 k-points): 14 s (bands at 1 k-point) and 30 s (bands at 93 k-points) on 4 vCPUs (Intel Xeon).", "r²SCAN single point with band energies, 4 runs (10 atoms, 54 k-points): from 16 s (bands at 278 k-points) to 25 s (bands at 320 k-points) on 16 vCPUs (Intel Xeon), summing to 80 s.", "BoltzTraP2, band interpolation and Boltzmann transport (10 atoms, 3 bands, 603 irreducible k-points): 7 s on 4 vCPUs (AMD EPYC).", "Together these used 25 vCPU-minutes."]}}